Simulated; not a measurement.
{"material": "amorphous SiO₂/largely crystalline HfO₂ with an oxide layer of 50% Ag and 50% Lu, at 10.9×10¹⁴ cations/cm²", "family": "thinner and thicker dipole layers between amorphous silica and largely crystalline hafnia", "design": {"dopant": "Lu", "codopant": "Ag", "share": 50, "cations": 12}, "added_cations_1e14_per_cm2": {"Ag": 5.44, "Lu": 5.44}, "method": "Learned potentials made this structure. NEP89 quenched the two films, and PET-MAD relaxed them, and then, with every mass set to 25 u, melted the middle of the stack at 5000 K, held it at 3200 K for 4.5 ps, cooled it to 1400 K in 9 ps and then to 100 K, and relaxed it. r²SCAN at 500 eV (PAW, Γ point, dipole correction) then relaxed it for up to 12 steps, towards 0.12 eV/Å. Atoms tagged 0 stayed where the potentials put them, and those tagged 2 moved as one body. The undoped stacks' and crystalline oxides' values were calculated beforehand in the DFT code, with the same PAW files. A threshold shift is the vacuum step of a blank, which is the same stack with a layer of HfO₂, less this stack's. The blank's layer has as many cations as this one. What HSE06 adds to the blank is taken from a blank with eight. No cell was tested for whether bonds still join the silica to the hafnia.", "check_against_measurements": "At this dose the method failed its check. With La, Al and Y, mean shifts from the blank were 0.37 V off, where predicting no shift gives 0.29, though the three came out in the measured order. From the stack with no layer, which wasn't the check's zero, they were 0.20 V off. The measured values were interpolated or scaled from other doses, and the other elements and quantities are unchecked at this one. No measured shift was compared for Ag. No measured shift was compared for Lu.", "limits": "There is no silicon channel, gate metal or fixed charge, and the layer was put at the interface by hand. The potentials have no explicit long-range electrostatics. PET-MAD's energies favour large dipoles more than r²SCAN's do, so it probably exaggerates differences between layers. The slab's free faces can set its gap. The melt's height is fixed by an assumed volume for each oxide, which the added thickness mostly repeats.", "note": "This is one small glass. Its step scatters from glass to glass by 0.6 to 1.2 V, depending on the layer, so only the mean of many is a prediction. A state's shares are as the DFT code divides it among the atoms, and another division would give other shares.", "zero_of_the_shifts": "The blank only adds HfO₂ to HfO₂, which should shift nothing, yet its vacuum step lies 0.41 ± 0.05 V from that of the stack with no layer, for an unknown cause. So the zero of these shifts is unsure by about that much, and those from the blank were mostly more negative than the measured ones.", "threshold_shift_of_all_cells_V": {"mean": -1.001, "standard_error": 0.092, "cells": 122, "mean_from_the_stack_with_no_layer": -0.573}, "r2SCAN": {"vacuum_step_hafnia_less_silica_eV": -0.54, "slab_gap_eV": 1.301, "highest_filled_state_shares": {"Si": 0.01, "O": 0.56, "Hf": 0.02, "Ag": 0.4, "Lu": 0.02}, "lowest_empty_state_shares": {"Si": 0.01, "O": 0.36, "Hf": 0.02, "Ag": 0.59, "Lu": 0.01}, "threshold_shift_V": -0.808, "largest_force_left_eV_per_angstrom": 0.365, "dopants": {"Ag": {"effective_coordination_number": 3.21, "oxygen_bond_angstrom": 2.321, "share_of_its_oxygens_on_Si": 0.56, "share_of_its_oxygens_on_Hf": 0.5}, "Lu": {"effective_coordination_number": 5.61, "oxygen_bond_angstrom": 2.217, "share_of_its_oxygens_on_Si": 0.28, "share_of_its_oxygens_on_Hf": 0.72}}, "Si_O_Si_bridges": 44, "oxygens_on_one_Si": 8, "O_O_bonds": 0}, "structure_from_the_learned_potentials": {"cell_angstrom": [10.5, 10.5, 30.0], "elements": "Si O Si Si Si O O O O Si O O Si O O O O O Si O O Si O O Si Si O Si O Si O O O O Si O O Si O Si O O O Si Si O Si Si Si O Si O O O Si O O O O O O O O Si O O O O O Si O O O Hf Hf Hf Hf Hf Hf O Hf O Hf O O O O O Hf Hf O O O O Hf O O O Hf O O O O O Hf O O O O Hf Hf Hf Hf O O O O O O O O Hf O Hf O O O Hf O O O O Hf O O O O Hf O Hf O O Hf O Ag O Ag O Ag O O Lu Ag O O O O Lu Lu Lu O O Ag Lu O O Lu Ag", "tags": "111101100011101111100011001001100010010001111001001111000110010000110111121221211111212122211222211112121211212212112211112112211122112222221222111111111111111111111111", "positions_angstrom": [[8.652, 8.579, 12.06], [7.051, 8.719, 12.367], [9.02, 8.078, 15.03], [2.169, 7.076, 9.47], [8.864, 7.868, 6.397], [0.458, 1.435, 11.661], [1.194, 5.808, 9.732], [5.533, 2.681, 6.734], [7.373, 4.471, 6.094], [2.384, 2.802, 8.95], [4.469, 8.619, 12.031], [9.411, 4.344, 10.324], [5.1, 4.921, 11.877], [10.433, 10.126, 8.625], [3.606, 9.856, 9.911], [8.909, 1.21, 9.883], [8.822, 7.871, 10.592], [3.364, 1.862, 9.789], [7.741, 7.45, 9.425], [9.747, 3.645, 5.446], [7.304, 3.575, 8.538], [9.928, 2.061, 5.826], [9.536, 6.803, 15.852], [9.364, 10.002, 11.935], [4.35, 5.27, 8.854], [6.373, 3.944, 7.245], [2.202, 7.94, 10.867], [0.784, 9.171, 7.613], [3.167, 4.187, 8.735], [2.263, 4.083, 12.765], [0.957, 4.494, 11.92], [6.188, 0.344, 5.716], [8.029, 0.079, 7.561], [1.421, 7.861, 8.299], [0.52, 4.495, 10.383], [2.064, 2.247, 7.487], [4.922, 0.519, 8.068], [5.861, 7.911, 11.613], [10.311, 8.581, 6.476], [8.949, 4.845, 6.227], [3.718, 6.763, 8.934], [3.53, 5.0, 12.361], [9.254, 7.834, 13.383], [8.458, 4.591, 9.054], [4.511, 0.702, 9.656], [1.906, 10.106, 6.93], [2.13, 1.106, 6.353], [9.396, 1.055, 11.425], [5.07, 1.144, 6.568], [5.334, 5.141, 7.586], [1.658, 1.193, 12.712], [5.776, 6.406, 12.307], [5.581, 0.906, 10.833], [7.592, 5.87, 9.456], [7.746, 10.481, 5.955], [3.649, 1.097, 5.77], [9.071, 6.394, 5.722], [5.108, 4.939, 10.255], [5.822, 3.693, 12.566], [9.815, 1.931, 7.455], [0.899, 1.515, 5.355], [2.396, 10.237, 12.327], [9.45, 4.824, 7.784], [9.256, 0.728, 8.394], [8.181, 7.773, 7.882], [7.981, 8.925, 5.516], [2.682, 2.484, 12.609], [8.399, 1.903, 12.333], [8.751, 1.072, 5.238], [3.143, 9.196, 11.284], [6.286, 7.951, 10.026], [1.017, 3.139, 9.681], [3.451, 6.189, 19.049], [7.076, 9.162, 24.333], [5.631, 8.18, 18.478], [8.826, 6.578, 23.234], [5.323, 1.326, 23.231], [3.553, 4.957, 20.726], [5.324, 6.576, 23.235], [5.055, 6.991, 16.865], [6.917, 5.138, 20.543], [0.164, 0.93, 19.165], [0.091, 10.12, 20.673], [3.492, 8.869, 18.823], [1.822, 10.457, 24.702], [6.926, 1.232, 19.178], [0.079, 5.169, 22.755], [7.476, 8.462, 15.415], [0.075, 9.165, 24.334], [1.824, 6.576, 23.238], [0.071, 10.419, 22.75], [0.279, 8.842, 18.835], [1.828, 1.479, 17.308], [3.572, 10.414, 22.747], [0.075, 3.912, 24.336], [7.075, 2.439, 22.943], [1.822, 2.763, 24.759], [7.458, 9.126, 18.53], [7.298, 10.326, 16.273], [1.921, 1.069, 21.032], [8.869, 1.056, 21.044], [8.826, 8.014, 24.761], [8.809, 0.938, 17.098], [5.324, 10.455, 24.704], [7.191, 10.254, 20.558], [0.075, 7.695, 22.943], [8.631, 3.878, 20.399], [0.231, 6.25, 19.095], [8.822, 10.455, 24.708], [3.683, 10.106, 20.624], [8.826, 1.327, 23.233], [3.575, 9.162, 24.332], [1.9, 7.563, 19.472], [1.824, 8.016, 24.762], [5.233, 6.242, 21.145], [3.748, 0.974, 19.059], [7.076, 10.412, 22.748], [3.574, 7.688, 22.946], [6.875, 6.598, 19.057], [8.869, 9.039, 20.751], [1.895, 6.365, 21.118], [5.308, 2.406, 19.619], [0.074, 2.447, 22.941], [1.823, 2.318, 19.385], [8.806, 6.29, 21.035], [7.075, 7.689, 22.944], [8.821, 5.205, 24.705], [3.566, 0.068, 17.138], [1.893, 9.021, 20.878], [5.464, 9.815, 17.09], [5.324, 2.763, 24.758], [3.57, 5.162, 22.752], [10.437, 4.848, 20.571], [5.292, 0.992, 21.157], [7.072, 5.163, 22.75], [3.573, 2.44, 22.944], [5.322, 5.204, 24.708], [3.573, 3.911, 24.335], [8.826, 2.763, 24.761], [1.822, 1.328, 23.23], [1.756, 3.814, 20.842], [5.325, 8.014, 24.758], [7.074, 3.911, 24.333], [1.824, 5.206, 24.714], [2.718, 7.138, 16.188], [9.775, 9.455, 15.479], [5.708, 7.035, 14.732], [3.147, 4.438, 16.477], [1.39, 9.085, 14.307], [0.208, 3.492, 18.873], [6.922, 0.824, 14.656], [2.461, 2.62, 15.581], [9.332, 1.301, 14.482], [6.306, 3.954, 18.706], [5.485, 9.077, 20.386], [1.767, 4.256, 14.27], [1.18, 1.18, 14.256], [8.881, 7.558, 19.226], [8.88, 2.192, 19.068], [0.26, 10.364, 17.209], [4.055, 1.348, 15.772], [3.601, 3.51, 19.098], [1.296, 5.03, 17.488], [6.367, 1.694, 12.673], [2.157, 9.327, 16.421], [5.326, 3.74, 21.074], [4.689, 5.067, 17.675], [0.478, 5.708, 14.942]]}, "structure_after_r2SCAN": {"cell_angstrom": [10.5, 10.5, 30.0], "elements": "Si O Si Si Si O O O O Si O O Si O O O O O Si O O Si O O Si Si O Si O Si O O O O Si O O Si O Si O O O Si Si O Si Si Si O Si O O O Si O O O O O O O O Si O O O O O Si O O O Hf Hf Hf Hf Hf Hf O Hf O Hf O O O O O Hf Hf O O O O Hf O O O Hf O O O O O Hf O O O O Hf Hf Hf Hf O O O O O O O O Hf O Hf O O O Hf O O O O Hf O O O O Hf O Hf O O Hf O Ag O Ag O Ag O O Lu Ag O O O O Lu Lu Lu O O Ag Lu O O Lu Ag", "tags": "111101100011101111100011001001100010010001111001001111000110010000110111121221211111212122211222211112121211212212112211112112211122112222221222111111111111111111111111", "positions_angstrom": [[8.678, 8.554, 11.988], [7.072, 8.563, 12.323], [9.285, 8.104, 14.818], [2.159, 7.058, 9.46], [8.864, 7.868, 6.397], [0.349, 1.438, 11.751], [1.176, 5.796, 9.717], [5.533, 2.681, 6.734], [7.373, 4.471, 6.094], [2.384, 2.802, 8.95], [4.474, 8.602, 11.942], [9.384, 4.321, 10.31], [5.028, 4.862, 11.807], [10.433, 10.126, 8.625], [3.59, 9.815, 9.803], [8.897, 1.225, 9.869], [8.851, 7.91, 10.501], [3.353, 1.838, 9.776], [7.738, 7.455, 9.393], [9.747, 3.645, 5.446], [7.304, 3.575, 8.538], [9.928, 2.061, 5.826], [9.742, 6.915, 15.812], [9.209, 10.05, 11.942], [4.35, 5.27, 8.854], [6.373, 3.944, 7.245], [2.191, 7.919, 10.86], [0.784, 9.171, 7.613], [3.167, 4.187, 8.735], [2.19, 4.138, 12.671], [0.834, 4.544, 11.937], [6.188, 0.344, 5.716], [8.029, 0.079, 7.561], [1.421, 7.861, 8.299], [0.482, 4.496, 10.37], [2.064, 2.247, 7.487], [4.922, 0.519, 8.068], [5.848, 7.881, 11.502], [10.311, 8.581, 6.476], [8.949, 4.845, 6.227], [3.718, 6.763, 8.934], [3.428, 5.039, 12.164], [9.456, 7.742, 13.18], [8.444, 4.596, 9.045], [4.503, 0.678, 9.654], [1.906, 10.106, 6.93], [2.13, 1.106, 6.353], [9.273, 1.103, 11.449], [5.07, 1.144, 6.568], [5.334, 5.141, 7.586], [1.646, 1.152, 12.663], [5.755, 6.346, 12.12], [5.522, 0.827, 10.876], [7.588, 5.876, 9.463], [7.746, 10.481, 5.955], [3.649, 1.097, 5.77], [9.071, 6.394, 5.722], [5.139, 4.836, 10.198], [5.623, 3.637, 12.611], [9.815, 1.931, 7.455], [0.899, 1.515, 5.355], [2.385, 10.252, 12.173], [9.45, 4.824, 7.784], [9.256, 0.728, 8.394], [8.181, 7.773, 7.882], [7.981, 8.925, 5.516], [2.605, 2.528, 12.484], [8.276, 2.017, 12.274], [8.751, 1.072, 5.238], [3.152, 9.192, 11.194], [6.278, 7.985, 9.933], [1.037, 3.133, 9.73], [4.3, 6.103, 18.272], [7.954, 9.066, 23.525], [6.418, 8.115, 17.784], [9.704, 6.482, 22.426], [6.202, 1.23, 22.424], [4.45, 4.88, 19.931], [6.202, 6.48, 22.427], [5.724, 6.968, 16.246], [7.827, 5.066, 19.749], [1.064, 0.901, 18.386], [0.944, 10.021, 19.85], [4.29, 8.8, 18.053], [2.701, 10.361, 23.895], [7.788, 1.06, 18.212], [0.957, 5.073, 21.947], [7.804, 8.623, 15.081], [0.954, 9.069, 23.526], [2.702, 6.48, 22.431], [0.95, 10.323, 21.942], [1.139, 8.812, 18.034], [2.847, 1.474, 16.59], [4.451, 10.318, 21.94], [0.954, 3.816, 23.528], [7.954, 2.343, 22.136], [2.701, 2.667, 23.951], [8.292, 9.059, 17.822], [8.093, 10.492, 16.068], [2.815, 0.974, 20.255], [9.694, 0.971, 20.224], [9.704, 7.918, 23.953], [9.758, 1.237, 16.394], [6.202, 10.359, 23.896], [8.074, 10.136, 19.768], [0.954, 7.599, 22.136], [9.553, 3.838, 19.707], [1.136, 6.18, 18.235], [9.701, 10.359, 23.9], [4.521, 10.035, 19.835], [9.704, 1.231, 22.425], [4.454, 9.066, 23.524], [2.733, 7.515, 18.682], [2.703, 7.92, 23.954], [6.114, 6.164, 20.331], [4.604, 0.907, 18.284], [7.955, 10.316, 21.94], [4.452, 7.592, 22.138], [7.691, 6.494, 18.231], [9.736, 8.946, 19.931], [2.715, 6.263, 20.309], [6.201, 2.299, 18.806], [0.953, 2.351, 22.133], [2.729, 2.239, 18.653], [9.698, 6.241, 20.186], [7.954, 7.593, 22.137], [9.7, 5.109, 23.897], [4.339, -0.029, 16.291], [2.734, 8.933, 20.116], [6.18, 9.86, 16.612], [6.203, 2.667, 23.95], [4.449, 5.066, 21.944], [11.367, 4.828, 19.777], [6.213, 0.924, 20.332], [7.951, 5.067, 21.942], [4.452, 2.344, 22.136], [6.201, 5.108, 23.9], [4.452, 3.815, 23.527], [9.705, 2.667, 23.953], [2.7, 1.232, 22.422], [2.677, 3.722, 20.072], [6.203, 7.918, 23.951], [7.953, 3.815, 23.525], [2.703, 5.11, 23.907], [3.504, 7.084, 15.461], [10.163, 9.424, 15.149], [6.187, 6.983, 14.206], [4.306, 4.273, 15.566], [1.6, 8.47, 13.874], [1.128, 3.459, 18.112], [7.384, 1.105, 14.687], [3.281, 2.594, 14.87], [9.521, 2.181, 14.286], [7.307, 3.813, 17.936], [6.317, 8.995, 19.654], [1.874, 4.241, 14.233], [1.44, 1.094, 14.25], [9.756, 7.455, 18.299], [9.759, 2.205, 18.367], [1.083, 10.528, 16.342], [4.684, 1.056, 14.603], [4.53, 3.452, 18.282], [2.482, 4.875, 16.828], [6.222, 1.602, 12.878], [2.896, 9.262, 15.628], [6.224, 3.658, 20.245], [5.681, 4.976, 16.939], [0.678, 5.745, 14.972]]}, "run_times": ["melt and quench of 2 cells with the learned potential PET-MAD, 64 runs (168 atoms): 2,308 to 5,326 s each on 4 vCPUs (AMD EPYC, Intel Xeon).", "r²SCAN relaxation, 125 runs (168 atoms): 147 to 1,434 s each on 16 vCPUs (AMD EPYC, Intel Xeon).", "HSE06 single point, 4 runs (168 atoms): 546 to 1,213 s each on 16 vCPUs (AMD EPYC, Intel Xeon)."]}